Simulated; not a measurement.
{"formula": "Ca2IBr3", "space_group": "R-3m", "property": "effective masses", "method": {"name": "r²SCAN+rVV10 without spin–orbit coupling or phonons, as the bare bands' conductivity masses, averaged over each edge's carriers at 300 K", "program": "The DFT code and BoltzTraP2 26.3.1", "known_error": "In our tests against HSE06 with spin–orbit coupling, r²SCAN's mean masses were 8% off for the electrons of 12 semiconductors and 13% off for the holes of nine, which were mostly too light."}, "notes": ["A carrier's mass is the harmonic mean over directions.", "The distance to the next band is the least at one k-point, among the states within 0.1 eV of the edge.", "Spin–orbit coupling on its heavy atoms can change the masses markedly.", "The remaining notes are on the crystal's structure and ground state.", "The gap of a halide in r²SCAN+rVV10 is typically 25 to 35% too narrow, by our tests.", "With spin–orbit coupling a gap in r²SCAN+rVV10 is usually too narrow, so it needn't be nearer the real one than the gap without."], "structure": {"cell": {"a": 8.568, "c": 19.623}, "sites": [["Ca", "3a", 0, 0, 0], ["Ca", "9e", 0.5, 0, 0], ["I", "6c", 0, 0, 0.2376], ["Br", "18h", 0.1651, 0.8349, 0.5892]], "relaxed_in": "r²SCAN+rVV10", "starting_structure": "a calculated one from the Alexandria database"}, "values": {"electron_mass_mₑ": 0.73, "electron_masses_by_direction_mₑ": {"in the ab plane": 0.72, "along c": 0.76}, "electron_density_of_states_mass_mₑ": 0.7, "effective_density_of_conduction_states_at_300_K_per_cm3": 1.5e+19, "conduction_bottom_at": "Γ", "distance_to_the_next_conduction_band_eV": 0.17, "hole_mass_mₑ": 1.2, "hole_masses_by_direction_mₑ": {"in the ab plane": 2.3, "along c": 0.61}, "hole_density_of_states_mass_mₑ": 1.4, "effective_density_of_valence_states_at_300_K_per_cm3": 4.1e+19, "valence_top_at": "Γ", "distance_to_the_next_valence_band_eV": 0.14}, "ground_state": {"method": "r²SCAN+rVV10", "program": "dft", "energy_above_hull_meV_per_atom": 6, "magnetic_order": "none"}, "run_times": {"this_property": ["r²SCAN+rVV10 single point with band energies, 2 runs (12 atoms, 3×3×3 k-mesh): 22 s (bands at 19 k-points) and 22 s (bands at 22 k-points) on 4 vCPUs (Intel Xeon).", "r²SCAN+rVV10 single point with band energies, 4 runs (12 atoms, 3×3×3 k-mesh): from 9 s (bands at 110 k-points) to 25 s (bands at 320 k-points) on 16 vCPUs (Intel Xeon), summing to 60 s.", "BoltzTraP2, band interpolation and Boltzmann transport (12 atoms, 7 bands, 221 irreducible k-points): 5 s on 4 vCPUs (AMD EPYC).", "Together these used 19 vCPU-minutes."]}}